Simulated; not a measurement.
{"material": "amorphous SiO₂/largely crystalline HfO₂ with an oxide layer of 75% Ge and 25% Al", "family": "dipole layers between amorphous silica and largely crystalline hafnia", "design": {"dopant": "Ge", "codopant": "Al", "share": 25}, "added_cations_1e14_per_cm2": {"Al": 1.81, "Ge": 5.44}, "method": "Learned potentials made this structure. NEP89 quenched the two films, and PET-MAD relaxed them, and then, with every mass set to 25 u, melted the middle of the stack at 5000 K, held it at 3200 K for 4.5 ps, cooled it to 1400 K in 9 ps and then to 100 K, and relaxed it. r²SCAN at 500 eV (PAW, Γ point, dipole correction) then relaxed it for up to 12 steps, towards 0.12 eV/Å. Atoms tagged 0 stayed where the potentials put them, and those tagged 2 moved as one body. The undoped stacks' and crystalline oxides' values were calculated beforehand in the DFT code, with the same PAW files. A threshold shift is the vacuum step of a blank, which is the same stack with a layer of HfO₂, less this stack's.", "check_against_measurements": "This method missed its check: for six elements, differences between mean shifts were 0.32 V off, where 0.25 was allowed and predicting no change gives 0.44. That supports a large change's direction, and not its size. The other quantities are unchecked. Measured with Al alone, in other stacks: +40 mV for each 10¹⁴/cm² (Suarez-Segovia et al., IEEE Electron Device Letters), and +0.12 V for 0.56 nm of its oxide (Zheng et al., IEEE Transactions on Electron Devices, 2022). No measured shift was compared for Ge.", "limits": "There is no silicon channel, gate metal or fixed charge, and the layer was put at the interface by hand. The potentials have no explicit long-range electrostatics. PET-MAD's energies favour large dipoles more than r²SCAN's do, so it probably exaggerates differences between layers. The slab's free faces can set its gap. The melt's height is fixed by an assumed volume for each oxide, which the added thickness mostly repeats.", "note": "This is one small glass. Its step scatters from glass to glass by 0.6 to 1.2 V, depending on the layer, so only the mean of many is a prediction. A state's shares are as the DFT code divides it among the atoms, and another division would give other shares.", "zero_of_the_shifts": "The blank only adds HfO₂ to HfO₂, which should shift nothing, yet its vacuum step lies 0.26 ± 0.05 V from that of the stack with no layer, for an unknown cause. So the zero of these shifts is unsure by about that much, and those from the blank were mostly more negative than the measured ones.", "threshold_shift_of_all_cells_V": {"mean": 0.017, "standard_error": 0.077, "cells": 126, "mean_from_the_stack_with_no_layer": 0.277}, "r2SCAN": {"vacuum_step_hafnia_less_silica_eV": -0.98, "slab_gap_eV": 3.975, "highest_filled_state_shares": {"Si": 0.0, "O": 0.95, "Hf": 0.05, "Ge": 0.0, "Al": 0.0}, "lowest_empty_state_shares": {"Si": 0.02, "O": 0.59, "Hf": 0.16, "Ge": 0.21, "Al": 0.01}, "threshold_shift_V": -0.413, "largest_force_left_eV_per_angstrom": 0.304, "dopants": {"Al": {"effective_coordination_number": 3.94, "oxygen_bond_angstrom": 1.767, "share_of_its_oxygens_on_Si": 0.12, "share_of_its_oxygens_on_Hf": 0.75}, "Ge": {"effective_coordination_number": 4.15, "oxygen_bond_angstrom": 1.792, "share_of_its_oxygens_on_Si": 0.0, "share_of_its_oxygens_on_Hf": 0.82}}, "Si_O_Si_bridges": 48, "oxygens_on_one_Si": 1, "O_O_bonds": 0}, "structure_from_the_learned_potentials": {"cell_angstrom": [10.5, 10.5, 29.0], "elements": "Si O O O O O O O O O Si Si O Si O O O O O Si O O Si Si Si O O Si O O O O O Si Si Si Si O O O Si O Si O O Si O Si O O O O O O O Si Si O O Si O Si Si O O Si O O O O O Si Hf Hf O Hf Hf O O O Hf O Hf O O O O O O O O O O O Hf Hf O O O O O O O O O O O Hf O O O Hf O Hf Hf O Hf O O Hf O Hf Hf O O Hf O O Hf O O Hf Hf O Hf O O O Hf O Hf O O Hf O O Ge O Ge O Al Al O O Ge O O Ge Ge Ge O O O O O O O", "tags": "01001000000011111010000110011010001111010101011010101011001001100001111011121212221222222221112211222112122112121211121212221112211121211112122111111111111111111111111", "positions_angstrom": [[1.001, 0.464, 6.252], [0.725, 9.295, 10.068], [0.733, 9.462, 5.626], [10.414, 1.648, 5.911], [2.73, 8.985, 11.811], [9.079, 9.995, 8.59], [3.467, 5.588, 7.465], [7.79, 6.24, 5.264], [2.524, 7.428, 5.639], [0.857, 7.606, 7.577], [3.625, 1.691, 6.716], [9.263, 5.832, 5.847], [2.26, 1.286, 14.907], [4.197, 9.571, 11.605], [9.158, 1.954, 12.306], [6.317, 2.029, 12.341], [7.32, 6.663, 11.638], [1.061, 4.887, 7.814], [0.573, 0.115, 12.24], [0.24, 6.236, 8.207], [2.949, 3.075, 7.203], [9.174, 3.035, 7.944], [0.988, 7.881, 5.975], [8.173, 5.345, 11.269], [2.377, 3.765, 11.238], [4.939, 6.402, 5.316], [7.831, 2.153, 5.886], [0.078, 1.529, 11.589], [0.298, 6.454, 9.788], [4.55, 7.909, 7.396], [4.906, 1.845, 10.141], [6.599, 3.22, 7.944], [0.977, 0.293, 7.858], [2.572, 4.368, 8.077], [7.736, 2.583, 11.814], [0.048, 10.43, 9.119], [0.543, 6.222, 11.359], [7.434, 9.015, 10.446], [10.41, 6.859, 5.255], [5.361, 8.507, 12.035], [3.802, 6.824, 6.431], [7.624, 4.17, 12.266], [9.294, 2.764, 6.32], [8.079, 4.841, 9.717], [5.089, 1.95, 6.048], [6.425, 7.85, 10.993], [2.709, 3.946, 9.644], [7.906, 3.385, 8.921], [1.204, 2.701, 11.644], [3.947, 0.714, 7.95], [5.17, 1.831, 14.865], [9.305, 6.053, 7.471], [10.352, 1.263, 10.013], [6.349, 5.993, 7.426], [1.801, 5.246, 11.662], [4.792, 1.96, 11.761], [7.565, 9.588, 8.92], [6.233, 4.165, 5.49], [1.332, 1.116, 19.095], [6.339, 5.727, 5.82], [6.504, 0.295, 8.694], [4.973, 0.559, 9.164], [1.148, 9.198, 11.649], [2.498, 0.951, 5.804], [7.126, 8.416, 7.901], [6.422, 2.822, 6.357], [9.533, 4.225, 5.595], [9.675, 5.522, 11.849], [5.667, 7.177, 9.72], [3.749, 3.211, 11.973], [4.455, 9.792, 10.018], [5.906, 7.376, 8.132], [3.16, 0.256, 18.55], [10.431, 10.325, 18.024], [1.283, 9.248, 14.31], [8.798, 7.06, 23.317], [5.138, 8.38, 19.554], [1.795, 8.314, 21.732], [0.781, 2.935, 17.107], [1.798, 0.34, 21.927], [3.547, 9.727, 22.216], [5.297, 8.315, 21.734], [8.734, 2.974, 19.668], [0.05, 5.91, 23.74], [3.547, 3.104, 23.687], [8.798, 5.588, 21.931], [0.047, 8.35, 23.689], [5.296, 3.064, 21.731], [7.043, 3.102, 23.686], [7.047, 8.353, 23.692], [3.549, 0.664, 23.741], [5.415, 4.75, 18.354], [3.557, 4.334, 20.099], [8.553, 3.971, 17.903], [3.548, 4.475, 22.216], [0.047, 9.725, 22.219], [3.473, 1.633, 16.944], [7.154, 4.312, 20.069], [0.048, 3.102, 23.685], [7.046, 0.663, 23.745], [1.798, 3.065, 21.731], [6.019, 7.349, 17.926], [0.075, 3.854, 20.022], [3.548, 5.913, 23.743], [3.75, 6.946, 19.299], [8.796, 8.315, 21.734], [5.299, 0.339, 21.927], [0.632, 7.474, 14.633], [4.266, 9.556, 15.413], [5.296, 5.589, 21.928], [6.586, 4.199, 15.808], [7.047, 9.725, 22.221], [2.72, 4.146, 17.865], [1.799, 7.06, 23.314], [5.36, 3.036, 19.576], [3.688, 1.864, 19.645], [7.056, 0.523, 18.169], [8.796, 0.338, 21.932], [8.501, 9.392, 18.074], [5.298, 1.81, 23.314], [8.336, 6.868, 19.42], [8.797, 1.811, 23.316], [5.297, 7.06, 23.317], [7.046, 5.914, 23.741], [6.126, 6.698, 14.72], [5.417, 7.937, 16.0], [7.041, 9.359, 20.083], [0.048, 0.663, 23.741], [1.798, 1.812, 23.314], [3.876, 6.318, 16.635], [10.221, 9.383, 19.926], [9.357, 2.654, 16.419], [7.046, 4.476, 22.216], [5.206, 9.974, 18.161], [0.048, 4.476, 22.215], [9.061, 7.219, 14.46], [10.237, 0.766, 16.101], [10.226, 8.596, 16.394], [7.302, 5.637, 18.286], [1.8, 5.59, 21.924], [1.893, 3.063, 19.564], [3.543, 8.354, 23.686], [8.796, 3.064, 21.732], [7.746, 5.413, 14.834], [3.564, 9.536, 20.073], [9.171, 1.41, 18.461], [8.595, 8.096, 16.045], [7.011, 1.693, 19.832], [3.932, 0.749, 15.314], [7.13, 9.004, 15.882], [6.19, 2.544, 16.094], [1.172, 10.465, 15.489], [4.232, 0.533, 12.345], [9.159, 3.947, 14.977], [2.623, 5.729, 15.486], [8.186, 6.404, 16.61], [1.815, 9.973, 17.168], [3.822, 5.504, 18.354], [2.339, 2.916, 16.369], [8.648, 8.54, 19.771], [0.578, 7.688, 12.148], [7.767, 2.406, 10.199], [2.458, 6.675, 14.052], [7.626, 1.511, 16.363], [5.752, 2.175, 17.773], [2.861, 4.007, 15.128], [1.068, 6.188, 16.142]]}, "structure_after_r2SCAN": {"cell_angstrom": [10.5, 10.5, 29.0], "elements": "Si O O O O O O O O O Si Si O Si O O O O O Si O O Si Si Si O O Si O O O O O Si Si Si Si O O O Si O Si O O Si O Si O O O O O O O Si Si O O Si O Si Si O O Si O O O O O Si Hf Hf O Hf Hf O O O Hf O Hf O O O O O O O O O O O Hf Hf O O O O O O O O O O O Hf O O O Hf O Hf Hf O Hf O O Hf O Hf Hf O O Hf O O Hf O O Hf Hf O Hf O O O Hf O Hf O O Hf O O Ge O Ge O Al Al O O Ge O O Ge Ge Ge O O O O O O O", "tags": "01001000000011111010000110011010001111010101011010101011001001100001111011121212221222222221112211222112122112121211121212221112211121211112122111111111111111111111111", "positions_angstrom": [[1.001, 0.464, 6.252], [0.623, 9.344, 10.269], [0.733, 9.462, 5.626], [10.414, 1.648, 5.911], [2.687, 8.971, 11.825], [9.079, 9.995, 8.59], [3.467, 5.588, 7.465], [7.79, 6.24, 5.264], [2.524, 7.428, 5.639], [0.857, 7.606, 7.577], [3.625, 1.691, 6.716], [9.263, 5.832, 5.847], [2.162, 1.091, 14.499], [4.153, 9.52, 11.594], [9.148, 2.029, 12.253], [6.313, 2.032, 12.331], [7.385, 6.693, 11.598], [1.061, 4.887, 7.814], [0.625, 0.324, 12.251], [0.24, 6.236, 8.207], [2.949, 3.075, 7.203], [9.174, 3.035, 7.944], [0.988, 7.881, 5.975], [8.185, 5.352, 11.222], [2.409, 3.799, 11.213], [4.939, 6.402, 5.316], [7.831, 2.153, 5.886], [0.072, 1.635, 11.52], [0.268, 6.459, 9.768], [4.55, 7.909, 7.396], [4.884, 1.812, 10.156], [6.599, 3.22, 7.944], [0.977, 0.293, 7.858], [2.572, 4.368, 8.077], [7.712, 2.607, 11.795], [0.06, 10.41, 9.173], [0.546, 6.173, 11.307], [7.406, 9.04, 10.45], [10.41, 6.859, 5.255], [5.333, 8.463, 12.026], [3.802, 6.824, 6.431], [7.548, 4.214, 12.228], [9.294, 2.764, 6.32], [8.067, 4.848, 9.684], [5.089, 1.95, 6.048], [6.425, 7.853, 10.986], [2.769, 3.977, 9.633], [7.906, 3.385, 8.921], [1.159, 2.834, 11.559], [3.947, 0.714, 7.95], [4.998, 1.824, 14.614], [9.305, 6.053, 7.471], [10.343, 1.318, 9.958], [6.349, 5.993, 7.426], [1.864, 5.292, 11.628], [4.778, 1.938, 11.772], [7.565, 9.588, 8.92], [6.233, 4.165, 5.49], [1.204, 0.676, 18.726], [6.339, 5.727, 5.82], [6.504, 0.295, 8.694], [4.967, 0.537, 9.167], [1.076, 9.236, 11.96], [2.498, 0.951, 5.804], [7.126, 8.416, 7.901], [6.422, 2.822, 6.357], [9.533, 4.225, 5.595], [9.708, 5.38, 11.774], [5.679, 7.16, 9.718], [3.741, 3.194, 11.969], [4.447, 9.762, 10.016], [5.906, 7.376, 8.132], [3.078, -0.117, 18.141], [10.342, 9.942, 17.642], [0.968, 9.113, 13.797], [8.669, 6.62, 22.98], [5.024, 7.986, 19.229], [1.666, 7.874, 21.396], [0.621, 2.577, 16.745], [1.669, -0.101, 21.59], [3.418, 9.286, 21.879], [5.168, 7.874, 21.398], [8.589, 2.526, 19.335], [-0.079, 5.47, 23.404], [3.418, 2.663, 23.351], [8.668, 5.147, 21.594], [-0.082, 7.91, 23.352], [5.167, 2.624, 21.394], [6.914, 2.662, 23.35], [6.918, 7.912, 23.355], [3.42, 0.223, 23.404], [5.204, 4.355, 18.09], [3.394, 3.897, 19.784], [8.47, 3.557, 17.611], [3.419, 4.035, 21.879], [-0.082, 9.285, 21.882], [3.297, 1.386, 16.607], [7.011, 3.859, 19.719], [-0.081, 2.662, 23.349], [6.917, 0.223, 23.409], [1.669, 2.625, 21.394], [5.842, 6.981, 17.574], [-0.068, 3.387, 19.702], [3.419, 5.472, 23.407], [3.66, 6.532, 19.166], [8.668, 7.874, 21.398], [5.17, -0.101, 21.59], [0.4, 7.243, 14.396], [4.188, 9.43, 15.05], [5.167, 5.149, 21.591], [6.534, 4.066, 15.839], [6.918, 9.285, 21.884], [2.484, 3.843, 17.596], [1.67, 6.619, 22.978], [5.209, 2.627, 19.272], [3.548, 1.444, 19.295], [6.905, 0.162, 17.758], [8.667, -0.102, 21.595], [8.373, 8.881, 17.644], [5.169, 1.37, 22.978], [8.094, 6.418, 19.107], [8.668, 1.37, 22.979], [5.168, 6.62, 22.98], [6.917, 5.473, 23.404], [5.937, 6.39, 14.523], [5.23, 7.712, 15.716], [6.943, 8.949, 19.722], [-0.081, 0.222, 23.405], [1.67, 1.372, 22.978], [3.598, 6.074, 16.508], [10.059, 8.944, 19.525], [9.209, 2.333, 16.068], [6.917, 4.036, 21.879], [5.074, 9.554, 17.754], [-0.081, 4.036, 21.879], [8.871, 6.913, 14.237], [10.069, 0.436, 15.725], [10.141, 8.308, 16.041], [7.107, 5.167, 17.879], [1.671, 5.15, 21.588], [1.739, 2.622, 19.25], [3.414, 7.913, 23.35], [8.668, 2.624, 21.396], [7.623, 5.22, 14.56], [3.452, 9.166, 19.693], [9.0, 0.942, 18.102], [8.42, 7.849, 15.973], [6.858, 1.251, 19.468], [3.83, 0.614, 14.93], [6.959, 8.728, 15.564], [6.068, 2.386, 15.867], [1.055, 10.314, 15.056], [4.234, 0.491, 12.344], [8.904, 3.637, 14.667], [2.417, 5.533, 15.29], [8.113, 6.127, 16.389], [1.712, 9.684, 16.686], [3.632, 5.144, 18.149], [2.202, 2.716, 16.077], [8.508, 8.063, 19.434], [0.489, 7.579, 12.124], [7.728, 2.418, 10.189], [2.42, 6.727, 14.032], [7.451, 1.253, 16.008], [5.591, 1.784, 17.457], [2.707, 3.836, 14.85], [0.737, 5.767, 15.738]]}, "run_times": ["melt and quench of 2 cells with the learned potential PET-MAD, 64 runs (167 atoms): 1,915 to 5,042 s each on 4 vCPUs (AMD EPYC, Intel Xeon).", "r²SCAN relaxation, 128 runs (167 atoms): 102 to 1,306 s each on 16 vCPUs (AMD EPYC, Intel Xeon).", "HSE06 single point, 4 runs (167 atoms): 376 to 426 s each on 16 vCPUs (AMD EPYC)."]}